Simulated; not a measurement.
{"formula": "CaRh4Sn6", "space_group": "I-42m", "property": "optical response and colour of a metal", "method": {"name": "r²SCAN", "program": "dft", "known_error": "In our tests on 21 metals, its reflectance near 633 nm missed the measured one by 4 percentage points in the median, but by 19 to 28 in copper, TiN and AuAl₂, and in an earlier test by 38 in VN."}, "notes": ["The spectrum is that of independent particles, without local fields or spin–orbit coupling. The free electrons' damping isn't calculated, but taken as 0.1 eV. The transitions between bands are smeared by 0.1 eV, and their lifetimes, which would smooth peaks and dips, are left out.", "A reflectance is a flat surface's at normal incidence, and the colour is that of its mirror reflection in daylight. They and ε are means over polarisations. The film is free-standing and has that mean ε, and the sunlight is AM1.5G. The sphere is far smaller than the wavelength, and a value for a range is a mean over photon energy.", "The lowest plasmon is taken as the first energy at which ε₁ rises through zero with an ε₂ under 2, or under 5 if that zero is sharp. The strongest peak of energy loss can lie far higher. Over 8 eV ε₁ often grazes zero, so the plasmon can be many eV wide, and another zero could have counted. Its energy hasn't been tested against measurement."], "values": {"unscreened_plasma_energy_of_free_electrons_eV": 2.93, "least_unscreened_plasma_energy_over_polarisations_eV": 2.04, "polarisation_of_plasmon_and_onset": "across c", "lowest_plasmon_eV": 14.46, "interband_onset_eV": null, "reflectance_percent": {"450 nm": 53, "550 nm": 52, "633 nm": 49, "650 nm": 49}, "permittivity_at_633_nm": {"ε1": 17, "ε2": 20}, "interband_ε2": {"0.5 eV": 21, "0.75 eV": 19, "1 eV": 14, "1.25 eV": 11, "1.5 eV": 12, "2 eV": 22, "3 eV": 18, "5 eV": 9.7}, "colour_CIELAB": {"L*": 77, "a*": 0, "b*": -1, "C*": 1}, "sunlight_absorbed_by_an_opaque_piece_percent": 52, "daylight_through_a_10_nm_film_percent": 19, "width_of_hyperbolic_range_eV": 0.0, "absorption_of_a_small_sphere_in_water_um2_per_um3": {"400 to 700 nm": 10, "700 to 1350 nm": 4.4}, "mean_interband_ε2_from_800_to_2500_nm": 15}, "structure": {"cell": {"a": 6.945, "c": 9.674}, "sites": [["Ca", "2a", 0, 0, 0], ["Rh", "8i", 0.1801, 0.1801, 0.4206], ["Sn", "4c", 0, 0.5, 0], ["Sn", "8i", 0.1687, 0.1687, 0.7023]], "relaxed_in": "r²SCAN", "starting_structure": "a calculated one, made by putting other elements into a structure from the Materials Project or the Crystallography Open Database and relaxing it with the learned potential PET-OMat"}, "ground_state": {"method": "r²SCAN", "program": "dft", "energy_above_hull_meV_per_atom": 0, "magnetic_order": "none"}, "notes_on_the_results": {"notes": ["The free electrons' plasma energy is 2.93 eV (3.3 across c and 2.0 along c). The plasmon is given for light polarised across c, where the crystal conducts best. That polarisation's ε₁ first rises through zero at 0.78 eV, but with an ε₂ of 20 that is too damped to count as a plasmon. The lowest zero that is sharp, or has little loss, is the plasmon at 14.46 eV.", "Up to 8 eV, the mean ε₂ of the transitions between bands has local peaks of 26 at 0.4 eV and 25 at 2.2 eV. For light polarised across c, the ε₂ of the transitions between bands is already over 1 at 0.3 eV, the lowest energy that is looked at, so no onset is given. A clear window, in which it stays under 1 just above the plasmon, is looked for only where the plasmon lies under 5 eV.", "Between 0.5 and 5 eV, a small sphere of it in water absorbs with its most prominent peak at 1.04 eV, where its cross-section for each volume is 5.5 μm² per μm³ and ε is 4.1 + 13i for the polarisation that absorbs most. By 5 eV that cross-section has risen further, to 52. The sphere's plasmon needs ε₁ near −3.5 and a small ε₂.", "From 0.34 eV to 0.78 eV, ε₁ is negative for one polarisation and positive for another, and that is the widest of several such stretches. But to count as hyperbolic it has to be larger in size than ε₂ in both, and no such range is 0.05 eV wide. Within that stretch it comes nearest at 0.44 eV, where ε is −31 + 46i across c and 17 + 9.3i along c."]}, "run_times": {"this_property": ["r²SCAN single point with independent-particle optics (11 atoms, 7×7×7 k-mesh, 175 bands, k·p interpolation between the k-points): 2.3 min on 4 vCPUs (AMD EPYC)."]}}